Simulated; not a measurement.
{"formula": "MgFeGa", "space_group": "P4/nmm", "property": "Bader charges", "method": {"name": "r²SCAN, with Bader's analysis of the density", "program": "our DFT code", "known_error": "In our tests on over 100 crystals, our DFT code's and VASP's mean charges of an element differed by 0.01 e in the median, and by about 0.3 e at most, in perchlorates, where our DFT code's match a calculation with all the electrons."}, "notes": ["A Bader charge is not an oxidation state: in a salt it's usually smaller, and in an alloy it also counts how the atoms share the space.", "Our own script averages the atoms' charges, and gives any maximum of the density on a bond between two like atoms of a non-metal or metalloid to those atoms.", "Electrons between the atoms, as in an electride, count as an atom's unless the density has a maximum there.", "The remaining notes are on the crystal's structure and ground state.", "r²SCAN puts the magnetic metals Cr, Fe and Co too low in energy beside many of their compounds, so one that has been made can seem unstable, most of all where that element is among its competing phases.", "r²SCAN can give a metal moments that are too large, or that the real one lacks, and can choose the wrong order."], "structure": {"origin_choice": 2, "cell": {"a": 3.764, "c": 6.788}, "sites": [["Mg", "2c", 0.25, 0.25, 0.3411], ["Fe", "2a", 0.75, 0.25, 0], ["Ga", "2c", 0.25, 0.25, 0.7536]], "relaxed_in": "r²SCAN", "starting_structure": "a calculated one from the Alexandria database"}, "values": {"mean_charges_e": {"Mg": 1.55, "Fe": -0.19, "Ga": -1.36}, "mean_basin_volumes_Å3": {"Mg": 6.5, "Fe": 15.2, "Ga": 26.4}}, "ground_state": {"method": "r²SCAN", "program": "our DFT code", "energy_above_hull_meV_per_atom": 95, "magnetic_order": "ferromagnetic"}, "run_times": {"this_property": ["Our DFT code, r²SCAN single point with Bader charges (6 atoms, 1,024 k-points, spin-polarised): 40 s on 4 vCPUs (AMD EPYC)."]}}